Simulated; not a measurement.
{"material": "amorphous SiO₂/largely crystalline HfO₂ with an oxide layer of 75% La and 25% Mg", "family": "dipole layers between amorphous silica and largely crystalline hafnia", "design": {"dopant": "La", "codopant": "Mg", "share": 25}, "added_cations_1e14_per_cm2": {"La": 5.44, "Mg": 1.81}, "method": "Learned potentials made this structure. NEP89 quenched the two films, and PET-MAD relaxed them, and then, with every mass set to 25 u, melted the middle of the stack at 5000 K, held it at 3200 K for 4.5 ps, cooled it to 1400 K in 9 ps and then to 100 K, and relaxed it. r²SCAN at 500 eV (PAW, Γ point, dipole correction) then relaxed it for up to 12 steps, towards 0.12 eV/Å. Atoms tagged 0 stayed where the potentials put them, and those tagged 2 moved as one body. The undoped stacks' and crystalline oxides' values were calculated beforehand in the DFT code, with the same PAW files. A threshold shift is the vacuum step of a blank, which is the same stack with a layer of HfO₂, less this stack's.", "check_against_measurements": "This method missed its check: for six elements, differences between mean shifts were 0.32 V off, where 0.25 was allowed and predicting no change gives 0.44. That supports a large change's direction, and not its size. The other quantities are unchecked.", "limits": "There is no silicon channel, gate metal or fixed charge, and the layer was put at the interface by hand. The potentials have no explicit long-range electrostatics. PET-MAD's energies favour large dipoles more than r²SCAN's do, so it probably exaggerates differences between layers. The slab's free faces can set its gap. The melt's height is fixed by an assumed volume for each oxide, which the added thickness mostly repeats.", "note": "This is one small glass. Its step scatters from glass to glass by 0.6 to 1.2 V, depending on the layer, so only the mean of many is a prediction. A state's shares are as the DFT code divides it among the atoms, and another division would give other shares.", "zero_of_the_shifts": "The blank only adds HfO₂ to HfO₂, which should shift nothing, yet its vacuum step lies 0.26 ± 0.05 V from that of the stack with no layer, for an unknown cause. So the zero of these shifts is unsure by about that much, and those from the blank were mostly more negative than the measured ones.", "threshold_shift_of_all_cells_V": {"mean": -0.544, "standard_error": 0.069, "cells": 126, "mean_from_the_stack_with_no_layer": -0.279}, "r2SCAN": {"vacuum_step_hafnia_less_silica_eV": -0.762, "slab_gap_eV": 4.27, "highest_filled_state_shares": {"O": 0.95, "Si": 0.0, "Hf": 0.05, "La": 0.0, "Mg": 0.0}, "lowest_empty_state_shares": {"O": 0.44, "Si": 0.0, "Hf": 0.3, "La": 0.26, "Mg": 0.0}, "threshold_shift_V": -0.034, "largest_force_left_eV_per_angstrom": 0.078, "dopants": {"La": {"effective_coordination_number": 4.55, "oxygen_bond_angstrom": 2.37, "share_of_its_oxygens_on_Si": 0.45, "share_of_its_oxygens_on_Hf": 0.55}, "Mg": {"effective_coordination_number": 4.44, "oxygen_bond_angstrom": 2.002, "share_of_its_oxygens_on_Si": 0.3, "share_of_its_oxygens_on_Hf": 0.8}}, "Si_O_Si_bridges": 42, "oxygens_on_one_Si": 12, "O_O_bonds": 0}, "structure_from_the_learned_potentials": {"cell_angstrom": [10.5, 10.5, 29.0], "elements": "O Si O O Si O O O Si O O O Si Si O O Si O O Si Si Si O O O O O O O Si Si O O Si O Si Si O Si O O O O O O O Si O O Si O Si O Si O Si O O O Si O O O Si O O Si Si O O O O O O Hf O O Hf O Hf O Hf O O Hf O O O O O O Hf O O Hf Hf O O Hf O Hf O O O O O O Hf Hf Hf O Hf O Hf Hf O Hf O O O O Hf O O O Hf Hf O O Hf O O O Hf O O Hf O O O Hf O O O O La O O La Mg O O O La Mg O O O O La O La La", "tags": "1110100111100111100000000110110111001101000010001111101001101001000010112221222212112121221121211111221121111122211211221122122112221211122212211111111111111111111", "positions_angstrom": [[8.706, 0.091, 18.276], [0.58, 8.583, 10.901], [5.923, 6.074, 9.116], [5.727, 4.44, 7.248], [1.193, 9.306, 13.726], [9.86, 3.636, 5.848], [4.069, 10.345, 7.587], [7.367, 8.04, 10.343], [0.528, 1.518, 14.804], [7.046, 3.973, 9.785], [5.733, 7.51, 12.327], [3.89, 1.062, 5.244], [5.192, 7.603, 6.032], [5.961, 1.079, 10.913], [1.058, 4.595, 9.75], [3.164, 5.938, 9.23], [1.494, 6.004, 9.223], [2.062, 2.992, 5.597], [9.553, 6.292, 6.006], [6.739, 4.906, 8.405], [4.602, 10.347, 6.041], [10.162, 10.208, 6.474], [0.714, 2.523, 7.784], [4.682, 3.587, 5.16], [3.867, 2.398, 7.503], [0.5, 8.463, 12.51], [2.325, 1.378, 12.082], [0.279, 1.008, 5.677], [9.013, 2.435, 9.129], [8.489, 8.632, 9.328], [3.622, 2.554, 5.883], [1.006, 7.193, 10.227], [5.114, 2.003, 11.901], [5.886, 8.388, 10.981], [6.201, 0.14, 6.209], [4.479, 6.776, 8.876], [1.374, 8.115, 16.577], [0.571, 1.424, 10.212], [4.22, 1.172, 8.528], [3.063, 1.233, 9.639], [7.399, 4.626, 5.272], [4.439, 8.884, 5.334], [8.222, 4.952, 7.719], [5.248, 6.187, 5.237], [5.606, 1.259, 9.315], [1.017, 6.368, 7.713], [5.783, 4.693, 5.655], [9.318, 7.638, 8.342], [0.851, 4.212, 12.665], [9.84, 3.979, 13.063], [1.785, 9.623, 10.579], [1.949, 0.71, 10.694], [2.099, 1.734, 15.063], [8.778, 4.847, 6.172], [5.791, 9.997, 11.336], [7.301, 9.563, 6.712], [8.658, 9.953, 5.933], [10.281, 1.369, 16.246], [0.207, 7.061, 16.967], [10.303, 7.266, 7.097], [7.507, 1.552, 11.001], [10.142, 0.188, 8.028], [4.367, 7.405, 7.402], [8.168, 2.911, 10.413], [7.586, 9.566, 8.314], [0.325, 8.695, 6.444], [10.347, 1.604, 8.795], [0.586, 2.57, 6.169], [8.841, 3.62, 11.723], [6.732, 8.081, 6.309], [9.664, 9.166, 10.326], [4.69, 8.032, 9.922], [8.766, 9.392, 21.826], [5.266, 6.669, 22.025], [1.767, 8.143, 23.411], [4.914, 9.882, 15.481], [3.508, 1.748, 23.834], [0.013, 0.307, 22.304], [5.259, 4.14, 21.828], [0.013, 5.556, 22.311], [9.052, 5.204, 13.766], [5.268, 8.143, 23.415], [3.722, 5.301, 20.133], [3.646, 2.7, 19.81], [7.014, 0.305, 22.312], [10.271, 8.094, 19.639], [7.012, 1.745, 23.84], [7.072, 2.825, 19.948], [0.016, 9.438, 23.778], [1.764, 6.669, 22.023], [7.563, 4.092, 15.795], [8.78, 4.098, 19.651], [1.763, 1.419, 22.019], [9.916, 2.672, 14.179], [8.76, 2.892, 23.416], [1.579, 9.218, 19.672], [3.465, 10.117, 19.995], [2.178, 7.389, 19.329], [7.1, 1.439, 18.463], [4.639, 2.587, 15.398], [1.761, 2.891, 23.412], [7.019, 9.439, 23.788], [7.698, 8.226, 17.695], [8.525, 5.582, 18.174], [3.516, 6.999, 23.834], [6.956, 0.133, 20.177], [1.924, 4.901, 18.191], [5.677, 4.074, 16.138], [10.343, 1.381, 18.337], [3.403, 6.3, 18.306], [0.013, 1.744, 23.836], [3.514, 5.556, 22.31], [8.765, 6.67, 22.024], [5.249, 3.842, 19.714], [1.83, 3.609, 19.699], [8.763, 1.422, 22.022], [6.706, 9.632, 16.366], [10.465, 5.223, 20.217], [3.518, 9.441, 23.786], [0.017, 6.997, 23.839], [1.504, 9.45, 17.585], [8.674, 9.179, 19.697], [5.271, 9.39, 21.83], [5.264, 1.418, 22.026], [6.944, 5.312, 20.202], [8.767, 8.143, 23.412], [7.013, 5.554, 22.313], [10.422, 2.785, 19.811], [1.746, 1.99, 18.252], [3.513, 0.305, 22.309], [7.004, 4.187, 23.789], [1.77, 9.39, 21.825], [7.022, 8.033, 20.165], [5.26, 2.893, 23.414], [4.96, 7.707, 18.611], [0.06, 0.101, 20.07], [5.331, 9.326, 19.748], [8.755, 4.142, 21.831], [7.018, 6.995, 23.84], [1.761, 4.14, 21.829], [6.819, 6.672, 18.7], [0.006, 4.187, 23.785], [3.509, 4.19, 23.786], [5.311, 5.243, 17.915], [8.737, 2.698, 17.981], [6.21, 5.116, 12.497], [5.628, 10.416, 18.04], [4.251, 4.932, 12.064], [2.519, 3.761, 11.278], [0.318, 6.42, 18.782], [7.312, 1.0, 16.24], [2.804, 9.37, 13.613], [5.386, 5.543, 14.8], [3.636, 1.297, 17.218], [8.608, 2.443, 15.879], [0.366, 0.21, 13.841], [0.845, 8.508, 15.091], [2.856, 7.368, 16.526], [5.535, 2.698, 17.888], [3.978, 1.027, 13.728], [6.981, 8.064, 15.131], [4.582, 7.766, 14.477], [8.682, 6.421, 15.711]]}, "structure_after_r2SCAN": {"cell_angstrom": [10.5, 10.5, 29.0], "elements": "O Si O O Si O O O Si O O O Si Si O O Si O O Si Si Si O O O O O O O Si Si O O Si O Si Si O Si O O O O O O O Si O O Si O Si O Si O Si O O O Si O O O Si O O Si Si O O O O O O Hf O O Hf O Hf O Hf O O Hf O O O O O O Hf O O Hf Hf O O Hf O Hf O O O O O O Hf Hf Hf O Hf O Hf Hf O Hf O O O O Hf O O O Hf Hf O O Hf O O O Hf O O Hf O O O Hf O O O O La O O La Mg O O O La Mg O O O O La O La La", "tags": "1110100111100111100000000110110111001101000010001111101001101001000010112221222212112121221121211111221121111122211211221122122112221211122212211111111111111111111", "positions_angstrom": [[8.376, -0.174, 18.093], [0.534, 8.548, 10.851], [5.932, 6.083, 9.102], [5.727, 4.44, 7.248], [0.998, 9.159, 13.636], [9.86, 3.636, 5.848], [4.069, 10.345, 7.587], [7.344, 8.037, 10.331], [0.342, 1.329, 14.704], [7.023, 3.942, 9.762], [5.705, 7.458, 12.305], [3.89, 1.062, 5.244], [5.192, 7.603, 6.032], [5.947, 1.06, 10.932], [1.066, 4.583, 9.758], [3.178, 5.905, 9.197], [1.512, 5.981, 9.205], [2.062, 2.992, 5.597], [9.553, 6.292, 6.006], [6.739, 4.906, 8.405], [4.602, 10.347, 6.041], [10.162, 10.208, 6.474], [0.714, 2.523, 7.784], [4.682, 3.587, 5.16], [3.867, 2.398, 7.503], [0.348, 8.288, 12.428], [2.297, 1.381, 12.067], [0.279, 1.008, 5.677], [8.976, 2.397, 9.067], [8.468, 8.62, 9.32], [3.622, 2.554, 5.883], [1.028, 7.201, 10.157], [5.118, 1.981, 11.941], [5.867, 8.36, 10.984], [6.201, 0.14, 6.209], [4.479, 6.776, 8.876], [1.109, 7.936, 16.455], [0.545, 1.435, 10.22], [4.22, 1.172, 8.528], [3.037, 1.192, 9.62], [7.399, 4.626, 5.272], [4.439, 8.884, 5.334], [8.222, 4.952, 7.719], [5.248, 6.187, 5.237], [5.588, 1.27, 9.336], [1.017, 6.368, 7.713], [5.783, 4.693, 5.655], [9.318, 7.638, 8.342], [0.804, 4.23, 12.726], [9.785, 3.895, 13.018], [1.731, 9.621, 10.623], [1.916, 0.704, 10.686], [1.903, 1.443, 15.066], [8.778, 4.847, 6.172], [5.752, 9.976, 11.343], [7.301, 9.563, 6.712], [8.658, 9.953, 5.933], [9.988, 1.117, 16.078], [-0.067, 6.897, 16.855], [10.303, 7.266, 7.097], [7.496, 1.519, 10.982], [10.142, 0.188, 8.028], [4.367, 7.405, 7.402], [8.15, 2.866, 10.361], [7.586, 9.566, 8.314], [0.325, 8.695, 6.444], [10.347, 1.604, 8.795], [0.586, 2.57, 6.169], [8.88, 3.558, 11.631], [6.732, 8.081, 6.309], [9.641, 9.18, 10.289], [4.665, 8.028, 9.922], [8.425, 9.092, 21.653], [4.925, 6.369, 21.852], [1.426, 7.843, 23.238], [4.714, 9.59, 15.309], [3.167, 1.448, 23.662], [-0.328, 0.007, 22.132], [4.918, 3.84, 21.656], [-0.328, 5.256, 22.139], [8.889, 5.065, 13.688], [4.927, 7.842, 23.243], [3.364, 5.014, 19.956], [3.311, 2.431, 19.589], [6.673, 0.005, 22.139], [9.959, 7.828, 19.517], [6.671, 1.445, 23.667], [6.748, 2.544, 19.8], [-0.325, 9.138, 23.605], [1.423, 6.369, 21.85], [7.259, 3.793, 15.507], [8.448, 3.824, 19.477], [1.422, 1.119, 21.846], [9.828, 2.549, 14.067], [8.419, 2.592, 23.243], [1.258, 8.954, 19.533], [3.147, 9.864, 19.842], [1.882, 7.143, 19.148], [6.781, 1.18, 18.306], [4.362, 2.381, 15.259], [1.42, 2.591, 23.24], [6.678, 9.139, 23.616], [7.43, 7.972, 17.63], [8.188, 5.316, 18.01], [3.175, 6.699, 23.662], [6.634, -0.152, 20.006], [1.58, 4.656, 18.006], [5.41, 3.832, 16.002], [10.01, 1.119, 18.177], [3.082, 6.028, 18.125], [-0.328, 1.444, 23.663], [3.173, 5.256, 22.137], [8.424, 6.369, 21.851], [4.918, 3.567, 19.547], [1.481, 3.361, 19.521], [8.422, 1.122, 21.85], [6.474, 9.374, 16.234], [10.146, 4.941, 20.039], [3.177, 9.141, 23.614], [-0.324, 6.696, 23.666], [1.246, 9.262, 17.463], [8.339, 8.892, 19.511], [4.93, 9.09, 21.657], [4.923, 1.118, 21.853], [6.606, 5.029, 20.035], [8.426, 7.843, 23.24], [6.672, 5.254, 22.14], [10.071, 2.512, 19.658], [1.388, 1.77, 18.104], [3.172, 0.005, 22.136], [6.663, 3.887, 23.617], [1.429, 9.09, 21.653], [6.681, 7.749, 20.039], [4.919, 2.593, 23.242], [4.639, 7.44, 18.447], [-0.276, -0.168, 19.896], [5.004, 9.054, 19.579], [8.414, 3.842, 21.659], [6.677, 6.695, 23.668], [1.42, 3.84, 21.656], [6.482, 6.41, 18.571], [-0.335, 3.887, 23.613], [3.168, 3.89, 23.614], [4.991, 4.978, 17.776], [8.404, 2.443, 17.806], [6.2, 4.979, 12.517], [5.328, 10.142, 17.873], [4.221, 4.989, 12.015], [2.488, 3.766, 11.334], [0.034, 6.176, 18.646], [7.026, 0.744, 16.041], [2.605, 9.193, 13.522], [5.108, 5.348, 14.744], [3.292, 1.064, 17.137], [8.327, 2.183, 15.692], [0.199, 0.081, 13.657], [0.585, 8.393, 14.995], [2.56, 7.145, 16.375], [5.242, 2.44, 17.732], [3.899, 0.799, 13.66], [6.795, 7.782, 15.058], [4.3, 7.513, 14.306], [8.457, 6.226, 15.648]]}, "run_times": ["melt and quench of 2 cells with the learned potential PET-MAD, 64 runs (163 atoms): 2,056 to 5,463 s each on 4 vCPUs (AMD EPYC, Intel Xeon).", "r²SCAN relaxation, 126 runs (163 atoms): 130 to 1,142 s each on 16 vCPUs (AMD EPYC, Intel Xeon).", "HSE06 single point, 4 runs (163 atoms): 418 to 1,018 s each on 16 vCPUs (AMD EPYC, Intel Xeon)."]}